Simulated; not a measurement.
{"formula": "LiHSO4", "space_group": "P2_1/c", "property": "lattice thermal conductivity", "of": {"temperature_K": 600}, "method": {"name": "the phonons' Boltzmann equation with three-phonon, four-phonon and isotope scattering, and wave-like tunnelling between branches, on forces from r²SCAN+rVV10", "program": "The DFT code, phono3py 4.13 and FourPhonon 1.3, with our own scripts for the force constants", "known_error": "In our tests near 300 K, some in PBEsol, crystals that were too anharmonic for this method or had imaginary modes came out at 0.3 to 4 times the measured value."}, "notes": ["The crystal is taken as perfectly ordered, and any mixing of its elements on one kind of site, as in a solid solution, would usually lower the conductivity, and greatly if their masses differ widely.", "An element's sites are numbered in the order in which the structure lists them.", "Wavevectors q are in the reciprocal axes of the conventional cell.", "The remaining notes are on the crystal's structure and ground state.", "The gap in r²SCAN+rVV10 is typically 20 to 30% too narrow, by our tests."], "caution": "Some of these results are doubtful; see the notes after them.", "values": {"conductivity_W_per_m_K": null}, "structure": {"cell": {"a": 4.928, "b": 7.199, "c": 8.564, "beta": 92.77}, "sites": [["Li", "4e", 0.0128, 0.1978, 0.0047], ["H", "4e", 0.3426, 0.6165, 0.2684], ["S", "4e", 0.2901, 0.5164, 0.7887], ["O", "4e", 0.1793, 0.5083, 0.6265], ["O", "4e", 0.1937, 0.1336, 0.3825], ["O", "4e", 0.2506, 0.7001, 0.8582], ["O", "4e", 0.3955, 0.0024, 0.7165]], "relaxed_in": "r²SCAN+rVV10", "starting_structure": "a calculated one from the Materials Project"}, "ground_state": {"method": "r²SCAN+rVV10", "program": "dft", "energy_above_hull_meV_per_atom": 0, "magnetic_order": "none"}, "notes_on_the_results": {"notes": ["The conductivity isn't settled, since the calculation gives its phonons a mean width of 28.3% of their frequencies, counting none as over 100%, which is too wide for the method, whose limit is 8%. That width may be the method's error, since the crystal has stiff bonds, with phonons up to 3076 cm⁻¹, and where such bonds swing, as in a molecular ion, this method can overstate four-phonon scattering. Without four-phonon scattering, whose calculated rates are unsure once they are so high, the mean width would be 5.5%. The fitted force constants give no imaginary phonon.", "Much of the heat would pass by tunnelling between modes, which this method overestimates in a crystal of weakly bound layers, chains or molecules. The solution itself came to 1.59 W/(m K), as a mean over directions. That and the figures below may be far off, and count as no values. In our tests, crystals that were too anharmonic mostly came out at 0.4 to 0.9 times their measured conductivities, but CuI at 4 times. The force constants were fitted to the forces in 70 randomly displaced supercells, with Born charges found by perturbation theory with r²SCAN.", "By direction, the solution came to 1.20 W/(m K) along a, 2.07 along b and 1.52 along c, and its principal values are 1.14, 1.56 and 2.07. The lowest lies 18° from the normal to b and c. The lowest isn't settled, since much of it is tunnelling between modes, which this method overestimates across weakly bound layers or chains.", "The heat capacity is 3.02 MJ/(m³ K). In displacements as large as classical thermal motion's, the cubic forces are 20% of the harmonic ones. The strongest bonds set that figure, which says little of a loosely held atom. Over all the modes, most of which carry little heat, the phonons' widths are on average 28.3% of their frequencies, and would be 5.5% without four-phonon scattering. Four-phonon collisions make 56% of the scattering of those that carry the heat.", "Half of the heat is carried by phonons below 44 cm⁻¹, and nine tenths below 464, in a spectrum that reaches 3076 and whose widest gap runs from 1355 to 2965. Half is carried by free paths of over 1.9 nm, in modes that hold 0.54% of the heat capacity. Half is carried by phonons that are faster than 2.7 km/s, and half by those that live longer than 0.79 ps. These medians follow whichever modes still carry the heat, so more scattering can raise them.", "By frequency, in steps of 100 cm⁻¹ from zero, the shares of the heat are 72, 7, 1, 5, 6, 3 and 1%, with 5% above 700. By branch, counted from the lowest at each wavevector, the first 6 carry 33, 16, 19, 2, 1 and 0%, and the other 78 together 29%.", "These are the 8 modes with the largest shares of the heat on this mesh of 225 wavevectors, each with its number of equivalent wavevectors, its frequency, speed and lifetime, and their joint share: branch 3 at q = (0, 0, 1/5), ×2, 38 cm⁻¹, 4.8 km/s, 2.7 ps, 5.4%; branch 3 at q = (0, 1/5, 0), ×2, 49 cm⁻¹, 4.6 km/s, 2.1 ps, 4.8%; branch 1 at q = (1/9, 0, 0), ×2, 19 cm⁻¹, 3.5 km/s, 4.5 ps, 4.7%; branch 1 at q = (1/9, 1/5, 0), ×4, 20 cm⁻¹, 4.0 km/s, 1.7 ps, 4.5%; branch 2 at q = (0, 1/5, 1/5), ×4, 36 cm⁻¹, 4.1 km/s, 1.3 ps, 3.7%; branch 1 at q = (1/9, 1/5, −1/5), ×4, 18 cm⁻¹, 3.0 km/s, 2.5 ps, 3.4%; branch 1 at q = (0, 0, 1/5), ×2, 16 cm⁻¹, 2.9 km/s, 3.9 ps, 2.8%; branch 1 at q = (0, 1/5, 1/5), ×4, 24 cm⁻¹, 3.2 km/s, 1.6 ps, 2.8%. The modes nearest Γ also stand for the longer waves that the mesh misses, so their shares, and those of the lowest frequencies, depend on the mesh. The four-phonon rates are sampled at random, so the lifetime and share of a mode that is scattered mostly that way can be far off.", "It would be 38% higher without four-phonon scattering, the same with one isotope of each element, and the same by relaxation times. Tunnelling between modes gives 85% of it, or 1.4 W/(m K), which is left out of the shares of the heat above. Our own correction for the longest sound waves, which phono3py's mesh samples poorly, gives 3% of the conductivity. In grains of 100 nm, whose walls scatter every phonon, it is 1.58 W/(m K), or 99% as much. That includes 1.4 W/(m K) of tunnelling, which was calculated again with the walls' scattering added to the modes' widths. Of the heat in those grains, tunnelling aside, half is carried below 48 cm⁻¹ and nine tenths below 477, and the lowest three branches carry 66%. Tunnelling isn't calculated again for the mean values without four-phonon scattering and with one isotope of each element, but is held at 1.4 W/(m K).", "By the fitted force constants, the lowest optical mode at Γ is 63 cm⁻¹, moving the atoms mostly along b, with 70% of its kinetic energy on O (30% on O4 and 20% on O2) and 24% on S; and the lowest mode of the waves that double the cell, at q = (0, 0, 1/2), is 37 cm⁻¹, with 64% of its kinetic energy on O (21% on O4 and 16% on O2) and 29% on S. Under 40 cm⁻¹ the fit can be off by tens of cm⁻¹, and can hide a weak instability. A mode can be low because its atoms are heavy, so these shares needn't show which atom is held most loosely.", "At 600 K its phonons are strongly damped. Heat then also shifts their frequencies, which is left out, and can change the value by a third or more. The widths and the four-phonon share may be too high, and the conductivity too low, since the crystal has stiff bonds, with phonons up to 3076 cm⁻¹, and where such bonds swing, as in a molecular ion, this method can overstate four-phonon scattering. Hydrogen's zero-point motion is large, and its effect on the force constants is left out. In our test, r²SCAN gave LiH 1.5 times its measured conductivity, and NaH 3 times a pressed pellet's.", "A separate calculation of its harmonic spectrum, by frozen waves, found no imaginary mode at its own wavevectors."]}, "run_times": {"this_property": ["Drawing of randomly displaced supercells: 4 s on 4 vCPUs (AMD EPYC).", "r²SCAN+rVV10 single point, 74 runs: from 7 s (112 atoms, 4 k-points) to 21 s (140 atoms, 6 k-points) on 16 vCPUs, summing to 15 min.", "r²SCAN DFPT permittivity and Born charges with their ground state (28 atoms, 36 k-points, further k-points of its own for the field's response): 16 s on 16 vCPUs (AMD EPYC).", "phono3py and FourPhonon, phonon Boltzmann transport with three-phonon scattering and randomly sampled four-phonon processes, after a fit of force constants to given forces (28 atoms, 225 three-phonon q-points): 9.6 min on 16 vCPUs (AMD EPYC).", "Together these used 6.6 vCPU-hours."]}}